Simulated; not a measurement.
{"material": "Pt₃Sn(111) on MoO₃(100) (molybdite structure)", "family": "metal films on oxides and halides", "design": {"metal": "Pt3Sn(111)", "substrate": "MoO3(100)"}, "interface": "Pt₃Sn(111) on MoO₃(100) (molybdite structure)", "metal_structure": "L1₂", "model": "A clean film on a clean face, at 0 K. It is strained to a common cell with at least six of its atoms to a layer, and never to a smaller one or a multiple of that, even where the two lattices match, so it usually meets the face at many different sites. The work of adhesion is the work to part them, or twice the metal's surface energy if that is less. The contact angle follows from it by the Young–Dupré equation.", "method": "r²SCAN+rVV10 with PAW at 450 eV, in the DFT code. The learned potential PET-MAD searched for the face's reconstruction and the film's placing, and DFT relaxed the lowest that it found, with the ceramic's lower half held and the film's outer layers rigid. There is no dipole correction. Each material's crystal and surface energy, and an insulator's band edges, were calculated once beforehand, and aren't among this design's timed runs.", "check_against_measurements": {"summary": "The work of adhesion was compared with published wetting, mostly read at second hand (Harding 1970, Ogino 1973, Li 1992, Gladkikh 2015, and others). Nearly all is of liquid drops, whose works were divided by 0.78, the median ratio of the liquids' measured tensions to the calculated surface energies. On 46 pairs, changes were 0.73 J/m² off, against 0.84 for predicting none, but changes of substrate alone were no better than predicting none, and Fe, Co and Ni on silica came out about 1 J/m² too low. So the least change is supported only for a change of metal. A single contact angle, fitted to all pairs, does better, at 0.60. Pairs that reacted in the laboratory were left out, though some are allowed here, such as Ti on MgO. The angle was not scored, and the height and the barrier are unchecked. Three pairs that were found later, on Y₂O₃ and BaTiO₃, were missed by 0.4 to 0.6 J/m², and leave those figures nearly as they are. Only 16 of the listed crystals were compared, so the rest are unchecked, as are films of Sb, Bi and compounds.", "properties": {"work of adhesion": {"bar": "missed, with an error in a change of 0.73 J/m² where at most 0.45 was allowed, and 73% of signs right where 80% were needed", "least_change_taken_as_resolved": "0.8 J/m²"}}, "failed": {"a work of adhesion's change between two substrates": "an error in a change of 0.68 J/m², against a bar of 0.45 and 0.60 for predicting no change"}}, "warnings": ["To fit the cell, the film is strained by over 7% in one direction, far more than a thick film would hold. The work to part is that strained film's, while the metal's surface energy, which sets the contact angle and caps the work of adhesion, is the unstrained one.", "A barrier below about 1 eV may be no barrier at all, since r²SCAN's Fermi level stops near its own conduction edge, which lies up to 0.8 eV below HSE06's.", "There is no Hubbard U, and no spin unless the metal is a magnet, so electrons that pass to the oxide's cations are poorly described.", "The film is perfectly ordered, and none of its elements is let gather at a face. Its contact angle is only formal."], "work_of_adhesion_J_per_m2": 0.64, "work_to_part_J_per_m2": 0.64, "work_to_part_before_sides_relax_J_per_m2": 1.05, "work_to_part_by_PET_MAD_J_per_m2": 0.44, "given_back_as_sides_relax_J_per_m2": {"film": 0.13, "ceramic": 0.28}, "contact_angle_degrees": 129, "metal_surface_energy_J_per_m2": 1.71, "ceramic_surface_energy_mean_of_both_faces_J_per_m2": 0.21, "first_layer_above_highest_ceramic_atom_angstrom": 2.15, "first_layer_to_nearest_ceramic_atom": {"Pt–O": {"least_angstrom": 2.07, "mean_angstrom": 2.74, "film_atoms": 6, "film_atoms_near_the_least": 3, "near_means_within_angstrom": 0.35}, "Pt–Mo": {"least_angstrom": 3.79, "mean_angstrom": 4.25, "film_atoms": 6, "film_atoms_near_the_least": 3, "near_means_within_angstrom": 0.35}, "Sn–O": {"least_angstrom": 2.15, "mean_angstrom": 2.69, "film_atoms": 2, "film_atoms_near_the_least": 1, "near_means_within_angstrom": 0.35}, "Sn–Mo": {"least_angstrom": 3.85, "mean_angstrom": 4.18, "film_atoms": 2, "film_atoms_near_the_least": 1, "near_means_within_angstrom": 0.35}}, "in_the_top_angstrom_of_a_cell_of_the_bare_face": "1 O", "area_angstrom2": 57.4, "film_principal_strains": [0.0979, -0.0607], "angle_as_laid_between_film_shortest_in_plane_bond_and_face_shortest_repeat_degrees": 19.5, "k_mesh": [5, 3, 1], "electron_barrier_with_HSE06_edges_eV": 0.39, "ceramic_HSE06_gap_on_its_mesh_eV": 3.27, "barrier_range_over_the_middle_atoms_eV": 0.47, "barrier_definition": "The bulk's HSE06 conduction edge, lined up on the electrostatic potential at the slab's middle atoms, less the slab's r²SCAN+rVV10 Fermi level. The range is the span of those atoms' line-ups. That span is between single sites of a thin, relaxed slab, and isn't the mean's error. In 173 test designs the innermost atoms alone moved the mean by at most about 0.25 eV.", "bulk_HSE06_and_r2SCAN_edges_seconds_on_16_CPUs": 131, "crystals": ["MoO₃ is indexed in Pnma, with a = 13.792 Å, b = 3.677 Å, c = 3.905 Å, as DFT relaxed it.", "Pt₃Sn is indexed in Pm-3m, with a = 4.010 Å, as DFT relaxed it. It started from the Crystallography Open Database's entry 1523555, which PET-MAD relaxed first."], "structure_relaxed_by_PET_MAD": {"cell_angstrom": [[3.677, 3.905, 0.0], [-7.353, 7.81, 0.0], [0.0, 0.0, 33.414]], "elements": ["O", "O", "O", "O", "Mo", "Mo", "Mo", "Mo", "O", "O", "O", "O", "O", "O", "O", "O", "O", "O", "O", "O", "O", "O", "O", "O", "Mo", "Mo", "Mo", "Mo", "O", "O", "O", "O", "O", "O", "O", "O", "Mo", "Mo", "Mo", "Mo", "O", "O", "O", "O", "O", "O", "O", "O", "O", "O", "O", "O", "O", "O", "O", "O", "Mo", "Mo", "Mo", "Mo", "O", "O", "O", "O", "Pt", "Pt", "Pt", "Pt", "Pt", "Pt", "Sn", "Sn", "Pt", "Pt", "Pt", "Pt", "Pt", "Pt", "Sn", "Sn", "Pt", "Pt", "Pt", "Pt", "Pt", "Pt", "Sn", "Sn", "Pt", "Pt", "Pt", "Pt", "Pt", "Pt", "Sn", "Sn"], "positions_angstrom": [[-0.921, 5.991, 5.5], [-4.598, 5.991, 5.5], [-4.598, 9.896, 5.5], [-0.921, 2.086, 5.5], [-0.921, 6.155, 7.159], [-4.598, 6.155, 7.159], [-4.598, 10.06, 7.159], [-0.921, 2.25, 7.159], [-0.921, 3.985, 7.38], [-0.921, 7.89, 7.38], [-4.598, 7.89, 7.38], [2.755, 3.985, 7.38], [-2.76, 5.856, 7.696], [-2.76, 9.761, 7.696], [0.917, 1.951, 7.696], [0.917, 5.856, 7.696], [-0.921, 5.858, 9.528], [-4.597, 5.858, 9.528], [-4.597, 9.764, 9.528], [-0.921, 1.953, 9.528], [-2.759, 7.731, 9.838], [-6.436, 7.731, 9.838], [0.918, 3.826, 9.838], [-2.759, 3.826, 9.838], [-2.759, 5.555, 10.062], [-2.759, 9.46, 10.062], [0.918, 1.65, 10.062], [0.918, 5.555, 10.062], [-2.758, 5.723, 11.723], [-2.758, 9.628, 11.723], [0.919, 1.818, 11.723], [0.919, 5.723, 11.723], [-0.9, 7.661, 12.544], [-4.59, 7.683, 12.537], [2.733, 3.78, 12.539], [-0.927, 3.784, 12.573], [-0.916, 7.514, 14.198], [-4.578, 7.513, 14.19], [2.738, 3.612, 14.191], [-0.922, 3.61, 14.226], [-0.927, 5.775, 14.457], [-4.569, 5.771, 14.425], [-4.619, 9.68, 14.422], [-0.91, 1.865, 14.452], [-2.764, 3.875, 14.844], [-2.739, 7.816, 14.788], [-6.444, 7.772, 14.796], [0.919, 3.911, 14.831], [-0.916, 7.8, 16.686], [-4.59, 7.787, 16.512], [2.748, 3.876, 16.635], [-0.92, 3.893, 16.576], [-2.76, 5.943, 16.878], [-2.764, 9.808, 16.896], [0.911, 1.991, 16.871], [0.924, 5.916, 17.056], [-2.751, 4.216, 17.084], [-2.777, 8.081, 17.089], [-6.429, 8.078, 16.986], [0.903, 4.177, 17.104], [-2.622, 4.123, 18.809], [-2.904, 7.904, 18.81], [-6.281, 7.841, 18.711], [0.81, 3.845, 18.802], [4.073, 7.794, 20.865], [-1.075, 9.619, 21.303], [1.252, 7.91, 20.891], [-4.459, 10.417, 21.32], [2.599, 5.47, 21.125], [0.531, 11.815, 20.954], [-0.857, 6.327, 20.964], [-2.313, 12.122, 20.835], [1.217, 6.795, 23.315], [-0.433, 12.564, 23.386], [-1.501, 7.615, 23.284], [4.226, 5.912, 23.3], [3.124, 8.666, 23.246], [-2.503, 10.85, 23.303], [0.382, 9.606, 23.393], [2.177, 4.09, 23.368], [1.98, 9.954, 25.599], [-3.535, 11.906, 25.599], [1.061, 5.072, 25.599], [-0.778, 10.93, 25.599], [0.141, 8.001, 25.599], [-1.697, 13.859, 25.599], [2.899, 7.025, 25.599], [-2.616, 8.978, 25.599], [4.431, 7.35, 27.914], [-1.084, 9.303, 27.914], [1.673, 8.327, 27.914], [-3.842, 10.279, 27.914], [2.592, 5.398, 27.914], [0.754, 11.256, 27.914], [-0.165, 6.374, 27.914], [-2.003, 12.232, 27.914]]}, "structure_relaxed_by_DFT": {"cell_angstrom": [[3.677, 3.905, 0.0], [-7.353, 7.81, 0.0], [0.0, 0.0, 33.414]], "elements": ["O", "O", "O", "O", "Mo", "Mo", "Mo", "Mo", "O", "O", "O", "O", "O", "O", "O", "O", "O", "O", "O", "O", "O", "O", "O", "O", "Mo", "Mo", "Mo", "Mo", "O", "O", "O", "O", "O", "O", "O", "O", "Mo", "Mo", "Mo", "Mo", "O", "O", "O", "O", "O", "O", "O", "O", "O", "O", "O", "O", "O", "O", "O", "O", "Mo", "Mo", "Mo", "Mo", "O", "O", "O", "O", "Pt", "Pt", "Pt", "Pt", "Pt", "Pt", "Sn", "Sn", "Pt", "Pt", "Pt", "Pt", "Pt", "Pt", "Sn", "Sn", "Pt", "Pt", "Pt", "Pt", "Pt", "Pt", "Sn", "Sn", "Pt", "Pt", "Pt", "Pt", "Pt", "Pt", "Sn", "Sn"], "positions_angstrom": [[-0.921, 5.991, 5.5], [-4.598, 5.991, 5.5], [-4.598, 9.896, 5.5], [-0.921, 2.086, 5.5], [-0.921, 6.155, 7.159], [-4.598, 6.155, 7.159], [-4.598, 10.06, 7.159], [-0.921, 2.25, 7.159], [-0.921, 3.985, 7.38], [-0.921, 7.89, 7.38], [-4.598, 7.89, 7.38], [2.755, 3.985, 7.38], [-2.76, 5.856, 7.696], [-2.76, 9.761, 7.696], [0.917, 1.951, 7.696], [0.917, 5.856, 7.696], [-0.921, 5.858, 9.528], [-4.597, 5.858, 9.528], [-4.597, 9.764, 9.528], [-0.921, 1.953, 9.528], [-2.759, 7.731, 9.838], [-6.436, 7.731, 9.838], [0.918, 3.826, 9.838], [-2.759, 3.826, 9.838], [-2.759, 5.555, 10.062], [-2.759, 9.46, 10.062], [0.918, 1.65, 10.062], [0.918, 5.555, 10.062], [-2.758, 5.723, 11.723], [-2.758, 9.628, 11.723], [0.919, 1.818, 11.723], [0.919, 5.723, 11.723], [-0.896, 7.663, 12.515], [-4.587, 7.688, 12.501], [2.729, 3.793, 12.515], [-0.923, 3.787, 12.548], [-0.909, 7.536, 14.175], [-4.581, 7.53, 14.16], [2.741, 3.63, 14.171], [-0.922, 3.634, 14.206], [-0.926, 5.783, 14.413], [-4.564, 5.773, 14.371], [-4.628, 9.685, 14.37], [-0.9, 1.876, 14.412], [-2.757, 3.852, 14.811], [-2.741, 7.797, 14.754], [-6.442, 7.742, 14.754], [0.919, 3.898, 14.812], [-0.917, 7.846, 16.618], [-4.599, 7.825, 16.45], [2.758, 3.932, 16.565], [-0.912, 3.947, 16.559], [-2.756, 5.924, 16.846], [-2.777, 9.79, 16.913], [0.924, 1.976, 16.882], [0.928, 5.918, 17.067], [-2.753, 4.16, 17.084], [-2.775, 8.017, 17.046], [-6.42, 8.027, 16.977], [0.914, 4.137, 17.075], [-2.682, 4.167, 18.809], [-2.903, 7.831, 18.763], [-6.258, 7.851, 18.701], [0.86, 3.858, 18.784], [4.124, 7.673, 20.815], [-1.089, 9.69, 21.201], [1.324, 8.019, 20.903], [-4.332, 10.425, 21.182], [2.578, 5.452, 21.045], [0.606, 11.818, 20.865], [-0.71, 6.314, 20.914], [-2.262, 12.204, 20.784], [1.164, 6.693, 23.237], [-0.438, 12.584, 23.281], [-1.52, 7.649, 23.175], [4.266, 5.936, 23.125], [3.021, 8.606, 23.148], [-2.486, 10.859, 23.222], [0.376, 9.607, 23.296], [2.215, 4.071, 23.28], [1.954, 9.935, 25.489], [-3.56, 11.888, 25.489], [1.035, 5.054, 25.489], [-0.803, 10.911, 25.489], [0.116, 7.982, 25.489], [-1.722, 13.84, 25.489], [2.874, 7.006, 25.489], [-2.641, 8.959, 25.489], [4.406, 7.332, 27.804], [-1.109, 9.284, 27.804], [1.648, 8.308, 27.804], [-3.867, 10.26, 27.804], [2.567, 5.379, 27.804], [0.729, 11.237, 27.804], [-0.19, 6.355, 27.804], [-2.028, 12.213, 27.804]]}, "notes_on_the_results": {"warnings": ["The ceramic itself would cleave for less than the work of adhesion, at 0.42 J/m²."]}, "run_times": ["search of a film's placings with PET-MAD (96 atoms): 128 s on 16 vCPUs (AMD EPYC).", "r²SCAN+rVV10 relaxation of a slab, 5 runs (32 to 96 atoms): 60 to 827 s each on 16 vCPUs (AMD EPYC, Intel Xeon).", "r²SCAN+rVV10 levels of a slab (96 atoms): 63 s on 16 vCPUs (AMD EPYC)."]}